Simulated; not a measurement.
{"conductor": "NiAl (CsCl type)", "space_group": "Pm-3m (221)", "shape": "a free-standing (100) film with both faces ending in Al", "atoms_in_the_bare_cut's_repeat": "Al3Ni2", "nominal_thickness_nm_at_r²SCAN's_lattice": 0.72, "series": ["The (100) films of NiAl (CsCl type) with both faces ending in Al", "Conductors' bare films of about 0.7 nm in thickness"], "about": "The ballistic conductance counts the channels that are open along the current, with the atoms at rest. It's the most that this perfect periodic structure could pass, with ideal contacts, and isn't a resistivity: a real line conducts far less once it's longer than a mean free path, and roughness can scatter its surface's states most.", "method": "Plane-wave PAW DFT in VASP, in r²SCAN, PBEsol and RPBE, at 450 eV, with the datasets Al and Ni, about 15 Å of vacuum and no dipole correction. The structure is r²SCAN's, and in PBEsol and RPBE it's scaled evenly to that method's own bulk volume, without being relaxed again. The self-consistent run, which gives the work function, has a Gaussian smearing of 0.06 eV, and k-points that span 60 Å or more. In its fixed potential we took the bands and their slopes at 992 k-points in r²SCAN, on a mesh that is 3 times as fine near the Fermi level. Our own script then continued each level linearly across its cell of that mesh, found the chemical potential at 300 K, and averaged the number of open channels over the electrons' energies. The bulk's values are calculated likewise, along the same direction. The nominal thickness is that of a layer that holds the conductor's atoms at the bulk's mean volume for an atom. The excess energy is at 0 K, over as much of the bulk crystal as its atoms make, with the rest as Al metal. That is a lower bound, as the conductor may form a richer compound before it can stand beside that element. 1 fΩ m² is 10⁻¹⁵ Ω m², and one quantum is 77.5 µS.", "structure_found_by": "It's a flat cut through the crystal. It keeps r²SCAN's bulk lattice along its plane, in the shortest repeat. PBEsol relaxed all its atoms, both as cut and from a shaken start with no symmetry. The shaken one ended no lower, to within 4 meV, so r²SCAN then relaxed the other. Longer repeats and other packings weren't searched, so it needn't be the lowest form, and a real film might reconstruct or break up. r²SCAN's relaxation has 0.1 eV of smearing, and k-points that span 40 Å or more. With those it also tried a start with parallel moments and one with mixed signs. No moment of 0.1 μB stayed that lowers the cell by 3 meV. r²SCAN's final run at that structure had no spin and a conductance along [010] of 1.2 per fΩ m². Another start ended 3 meV lower, with a largest moment of 0.04 μB and a conductance along [010] of 1.12 per fΩ m². We then relaxed it once more, from that other start, with the final run's settings, and with each stage taking the last one's density. It then lay 3 meV below the first of those two states. The results are all at this last structure, where the other methods have no spin. Another magnetic order may be lower still.", "tests": "Our sums gave free electrons' exact conductance within 1% in one, two and three dimensions, but they can miscount at a node or a small gap, usually upwards, unless the mesh there is very fine. Several metals' bulk conductances are within about 1% of those that a second code, our DFT code, gave by another method, and CoSi's and CuAl2's within 3%. A finer mesh moved most tested bulks' by at most about 1%. In seven films, of Cu, Ru, Mo, NiAl, MoP, CoSi and NbAs, a cutoff of 600 eV, 5 Å more vacuum, denser k-points or a finer mesh for the bands moved r²SCAN's conductance by at most 1.1%, its excess energy by 0.4% and its work function by 0.03 eV (0.7%). ", "lab_check": "The conductance hasn't been checked against measurements. The work functions missed our check, on 24 clean faces of ten elements, in films of 1.5 nm or more, against Derry, Kern and Worth's recommended values (as arXiv:1902.07811 quotes them). On average r²SCAN's were 0.28 eV (5.9%) off, PBEsol's 0.20 eV (4.2%) and RPBE's 0.41 eV (8.7%), mostly too low, where our mark was 5%. Their changes between faces were 38 to 43% off, against a mark of 35%, though about 89% had the right sign.", "doubts": ["Some of these results are doubtful; see the notes after them."], "results": {"r²SCAN": {"ballistic_conductance_along": {"[010]": {"in_quanta_of_2e2_over_h_per_nm_of_width": 10.4, "per_area_of_the_cross_section_per_fOhm_m2": 1.12, "the_bulk's_per_fOhm_m2": 0.988, "over_the_bulk's": 1.14, "quanta_with_the_chemical_potential_shifted_by_eV": {"-0.2": 9.81, "-0.1": 10.3, "+0.1": 10.7, "+0.2": 11.5}, "percent_in_the_up_spin": 61, "conductivity_over_the_bulk's_if_all_states_had_one_lifetime": 1.1}, "[011]": {"in_quanta_of_2e2_over_h_per_nm_of_width": 10.5, "per_area_of_the_cross_section_per_fOhm_m2": 1.14, "the_bulk's_per_fOhm_m2": 1.03, "over_the_bulk's": 1.11, "quanta_with_the_chemical_potential_shifted_by_eV": {"-0.2": 10.0, "-0.1": 10.5, "+0.1": 10.9, "+0.2": 11.7}, "percent_in_the_up_spin": 60, "conductivity_over_the_bulk's_if_all_states_had_one_lifetime": 1.1}}, "density_of_states_at_the_chemical_potential_per_eV_and_atom_of_the_conductor": 0.467, "the_bulk's_density_of_states": 0.391, "work_function_eV": 3.94, "excess_energy_eV_per_atom": 0.307, "excess_energy_per_nominal_surface_J_m2": 1.5, "moments_in_the_atoms'_spheres_muB": {"least": 0.0, "most": 0.04, "sum": 0.14}}, "PBEsol": {"lengths_scaled_by": 1.0003, "ballistic_conductance_along": {"[010]": {"in_quanta_of_2e2_over_h_per_nm_of_width": 11.6, "per_area_of_the_cross_section_per_fOhm_m2": 1.26, "the_bulk's_per_fOhm_m2": 0.995, "over_the_bulk's": 1.26, "quanta_with_the_chemical_potential_shifted_by_eV": {"-0.2": 9.19, "-0.1": 10.2, "+0.1": 12.4, "+0.2": 12.7}, "conductivity_over_the_bulk's_if_all_states_had_one_lifetime": 1.13}, "[011]": {"in_quanta_of_2e2_over_h_per_nm_of_width": 11.9, "per_area_of_the_cross_section_per_fOhm_m2": 1.29, "the_bulk's_per_fOhm_m2": 1.03, "over_the_bulk's": 1.25, "quanta_with_the_chemical_potential_shifted_by_eV": {"-0.2": 9.37, "-0.1": 10.4, "+0.1": 12.6, "+0.2": 12.8}, "conductivity_over_the_bulk's_if_all_states_had_one_lifetime": 1.13}}, "density_of_states_at_the_chemical_potential_per_eV_and_atom_of_the_conductor": 0.63, "the_bulk's_density_of_states": 0.401, "work_function_eV": 3.99, "excess_energy_eV_per_atom": 0.312, "excess_energy_per_nominal_surface_J_m2": 1.53}, "RPBE": {"lengths_scaled_by": 1.0186, "ballistic_conductance_along": {"[010]": {"in_quanta_of_2e2_over_h_per_nm_of_width": 11.8, "per_area_of_the_cross_section_per_fOhm_m2": 1.25, "the_bulk's_per_fOhm_m2": 0.966, "over_the_bulk's": 1.3, "quanta_with_the_chemical_potential_shifted_by_eV": {"-0.2": 9.05, "-0.1": 10.4, "+0.1": 12.4, "+0.2": 12.6}, "conductivity_over_the_bulk's_if_all_states_had_one_lifetime": 1.16}, "[011]": {"in_quanta_of_2e2_over_h_per_nm_of_width": 12.0, "per_area_of_the_cross_section_per_fOhm_m2": 1.28, "the_bulk's_per_fOhm_m2": 0.997, "over_the_bulk's": 1.28, "quanta_with_the_chemical_potential_shifted_by_eV": {"-0.2": 9.21, "-0.1": 10.7, "+0.1": 12.6, "+0.2": 12.7}, "conductivity_over_the_bulk's_if_all_states_had_one_lifetime": 1.16}}, "density_of_states_at_the_chemical_potential_per_eV_and_atom_of_the_conductor": 0.675, "the_bulk's_density_of_states": 0.425, "work_function_eV": 3.84, "excess_energy_eV_per_atom": 0.274, "excess_energy_per_nominal_surface_J_m2": 1.29}}, "agreement_on_the_conductance_per_area": {"[010]": {"range_across_methods_as_percent_of_their_mean": 11, "it_is": "above the bulk's in every method"}, "[011]": {"range_across_methods_as_percent_of_their_mean": 12, "it_is": "above the bulk's in every method"}}, "inside_the_film": {"about": "In r²SCAN. The shares of the conductance along [010] weigh each state by its projections on the atoms' spheres, which favour d orbitals.", "layers": 5, "spacings_of_the_top_layers_in_the_bulk_and_here_A": [[1.431, 1.328], [1.431, 1.495], [1.431, 1.495]], "percent_of_the_conductance_by_layer_from_the_top": [["Al", 8.3], ["Ni", 39.8], ["Al", 3.7], ["Ni", 39.8], ["Al", 8.3]]}, "structure_in_r²SCAN": {"repeat_A": [[2.8616, 0.0, 0.0], [0.0, 2.8616, 0.0]], "currents'_directions": {"[010]": [1.0, 0.0, 0.0], "[011]": [0.707, 0.707, 0.0]}, "atoms_A": [["Al", 1.431, 1.431, 7.528], ["Ni", 2.862, 2.862, 8.855], ["Al", 1.431, 1.431, 10.35], ["Ni", 2.862, 2.862, 11.845], ["Al", 1.431, 1.431, 13.172]]}, "notes_on_the_results": {"doubts": ["It has moments in r²SCAN, unlike the bulk in these runs. r²SCAN tends to overestimate a metal's moments, so they may be too large or spurious.", "Only r²SCAN's values are of a state with spin, as the other methods' final runs have none, which is part of their spread.", "In r²SCAN two starts ended in different states of the spins, and this is the lowest that we found.", "In r²SCAN its moments gain under 5 meV, and weren't checked on denser k-points, so the state with no spin may be as low."]}, "run_times": ["r²SCAN relaxation of a bulk crystal, in VASP, 4 runs (1 to 2 atoms): 11 to 28 s each on 16 vCPUs (AMD EPYC).", "r²SCAN bands of a bulk crystal, in VASP (2 atoms): 209 s on 16 vCPUs (AMD EPYC).", "PBEsol relaxation of a bulk crystal, in VASP, 4 runs (1 to 2 atoms): 6 to 8 s each on 16 vCPUs (AMD EPYC).", "PBEsol bands of a bulk crystal, in VASP (2 atoms): 84 s on 16 vCPUs (AMD EPYC).", "RPBE relaxation of a bulk crystal, in VASP, 4 runs (1 to 2 atoms): 6 to 10 s each on 16 vCPUs (AMD EPYC).", "RPBE bands of a bulk crystal, in VASP (2 atoms): 85 s on 16 vCPUs (AMD EPYC).", "PBEsol relaxation of a film, in VASP, 2 runs (5 atoms): 28 to 114 s each on 16 vCPUs (AMD EPYC).", "r²SCAN relaxation of a film, in VASP (5 atoms): 66 s on 16 vCPUs (AMD EPYC).", "r²SCAN single point of a film, in VASP, 5 runs (5 atoms): 92 to 389 s each on 16 vCPUs (AMD EPYC, Intel Xeon).", "r²SCAN bands of a film, in VASP, 2 runs (5 atoms): 897 to 1,816 s each on 16 vCPUs (AMD EPYC, Intel Xeon).", "r²SCAN single point of a bulk crystal, in VASP, 2 runs (1 to 2 atoms): 20 to 59 s each on 16 vCPUs (AMD EPYC).", "PBEsol bands of a film, in VASP, 2 runs (5 atoms): 437 to 521 s each on 16 vCPUs (AMD EPYC).", "PBEsol single point of a bulk crystal, in VASP, 2 runs (1 to 2 atoms): 5 to 14 s each on 16 vCPUs (AMD EPYC).", "RPBE bands of a film, in VASP, 2 runs (5 atoms): 457 to 688 s each on 16 vCPUs (AMD EPYC).", "RPBE single point of a bulk crystal, in VASP, 2 runs (1 to 2 atoms): 26 to 37 s each on 16 vCPUs (AMD EPYC).", "r²SCAN relaxation and then bands of a film, in VASP (5 atoms): 2,937 s on 16 vCPUs (AMD EPYC)."]}